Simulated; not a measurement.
{"formula": "Ag3VO4", "space_group": "C2/c", "property": "vacancy", "of": {"defect": "V vacancy", "charge": 0}, "method": {"name": "r²SCAN supercell, relaxed in a fixed cell", "program": "dft", "known_error": "In 25 pure metals the vacancy's energy was 0.3 eV from the measured one on average and up to 1.1 eV off, and five vacancies other than O's in compounds with a gap were 0.2 to 1.1 eV too low; no alloy or metallic compound was checked, and of magnetic compounds only two oxides, whose O vacancies were 0.3 and 0.9 eV too high."}, "notes": ["It is in a supercell of 64 atoms that repeats every 10.0 Å.", "In the compound the chemical potential of V is at most its element's, and wherever it is lower, the vacancy costs less by as much.", "Only the neutral defect was calculated, though in a crystal with a gap a charged one may cost less.", "The remaining notes are on the crystal's structure and ground state.", "r²SCAN puts Cu's and Ag's filled d levels too high, so such a compound's gap is typically 0.8 to 1.5 eV too narrow, and can close."], "caution": "Some of these results are doubtful; see the notes after them.", "values": {"formation_energy_with_its_atom_put_in_its_element_eV": 11.96, "the_same_with_no_atom_moved_eV": 14.71, "element_as": "bcc V (space group Im-3m)", "change_of_net_moment_muB": 1.0}, "structure": {"cell": {"a": 10.083, "b": 4.986, "c": 10.202, "beta": 115.64}, "sites": [["Ag", "4a", 0, 0, 0], ["Ag", "8f", 0.2378, 0.4528, 0.0945], ["V", "4e", 0, 0.5358, 0.25], ["O", "8f", 0.0931, 0.3329, 0.3979], ["O", "8f", 0.1207, 0.2653, 0.7127]], "relaxed_in": "r²SCAN", "starting_structure": "a measured one from the Crystallography Open Database"}, "ground_state": {"method": "r²SCAN", "program": "dft", "energy_above_hull_meV_per_atom": 0, "magnetic_order": "none"}, "notes_on_the_results": {"notes": ["Those differ slightly, which adds to the error of any difference between the runs, and can by itself fail a check.", "Relaxing moves the nearest atoms: 4 O by between 1.23 Å inwards and 0.36 Å outwards. That counts only the distance from the site, and the whole move is up to 1.71 Å. The distances that shorten by 0.4 Å or more, to under 3.6 Å, are 2 O–O from 2.82 to 1.39 Å, 1 Ag–Ag from 3.96 to 3.30 Å, 1 Ag–Ag from 3.83 to 3.43 Å, 1 Ag–O from 3.42 to 2.53 Å, 1 Ag–O from 3.51 to 2.90 Å, 1 Ag–O from 3.72 to 3.14 Å and 7 more, which may include new bonds. One further Ag atom moves by 0.9 Å.", "The crystal's gap in r²SCAN is 1.16 eV, and the vacancy leaves 1.0 empty states in it, about 0.5 eV above the valence band.", "Many real oxides, nitrides and halides trap a hole on one or two anions beside a cation's vacancy, and a functional without exact exchange tends to spread it. So such a vacancy's empty levels may lie much deeper in the gap, and nothing here shows that it is a shallow acceptor.", "One Ag lies 6.6 Å away, about as far as the supercell reaches, yet its bond to one O, which is 5.1 Å from the defect, goes from 2.38 to 2.55 Å. So the distortion may be that of the defect and its copies together, and a lone one's may differ. A learned potential (PET-OMat) gave DFT its first guess. It also pushed the atoms around this vacancy to look for other minima, and the lowest that it reached in that way led DFT to a higher form. Eight further starting structures for DFT had a new bond or two between the vacancy's anions, or one anion moved into the empty site. One of the second kind gave the lowest form. Also relaxed: the same site from a pushed guess, 0.03 eV higher (its largest move is Ag's 1.80 Å and its shortest new contact is O–O at 1.31 Å); the same site from a starting structure with bonded anions, 0.16 eV higher (its largest move is Ag's 1.49 Å and its shortest new contact is O–O at 1.29 Å); the same site from a starting structure with an anion in the empty site, 0.18 eV higher (its largest move is O's 1.63 Å and its shortest new contact is O–O at 1.35 Å); the same site from a starting structure with bonded anions, 0.31 eV higher; the same site from a starting structure with bonded anions, 0.58 eV higher; the same site from its first guess, 0.68 eV higher; the same site from a starting structure with bonded anions, 0.71 eV higher; the same site from a starting structure with bonded anions, 0.79 eV higher."]}, "run_times": {"this_property": ["The learned potential PET-OMat, relaxations of a supercell with a vacancy (63 atoms, 1 defect position): 2.7 min on 16 vCPUs (AMD EPYC).", "r²SCAN relaxation in a fixed cell, 23 runs (6 k-points): from 27 s (63 atoms, 6 steps) to 96 s (63 atoms, 19 steps) on 16 vCPUs (AMD EPYC), summing to 22 min.", "r²SCAN single point, 32 runs: from 24 s (63 atoms, 6 k-points, spin-polarised) to 62 s (63 atoms, 16 k-points, spin-polarised) on 16 vCPUs (AMD EPYC), summing to 20 min.", "r²SCAN single point, 2 runs (16 atoms): 11 s (64 k-points) and 12 s (24 k-points) on 4 vCPUs (AMD EPYC).", "r²SCAN single point, 5 runs (63 atoms, 6 k-points, spin-polarised): 1.9 to 2.9 min each on 16 vCPUs (AMD EPYC), summing to 12 min.", "Together these used 15 vCPU-hours.", "Its runs, timed or not, include those on the perfect crystal, but not any shared ones behind its element's energy."]}}